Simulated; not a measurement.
{"formula": "C22H42N4NiO6", "space_group": "P-1", "property": "effective masses", "method": {"name": "r²SCAN+rVV10 without spin–orbit coupling or phonons, as the bare bands' conductivity masses, averaged over each edge's carriers at 300 K", "program": "The DFT code and BoltzTraP2 26.3.1"}, "notes": ["A carrier's mass is the harmonic mean over directions.", "The distance to the next band is the least at one k-point, among the states within 0.1 eV of the edge.", "A density-of-states mass is that of one band with both spins which would hold as many carriers.", "The moments are held in their order, which a real crystal may have lost at 300 K. Another order, even of nearly the same energy, can halve or double a heavy mass.", "Values are capped at 50 mₑ. A heavier mass is only rough, and the interpolation's noise can make it far too light.", "Coordinates of k are in the reciprocal axes of the conventional cell.", "The remaining notes are on the crystal's structure and ground state.", "Without a U, the gap in r²SCAN+rVV10 of a compound with moments on an open d shell can be several times too narrow.", "r²SCAN+rVV10 can choose the wrong magnetic order, or give one to a crystal that really has none."], "caution": "Some of these results are doubtful; see the notes after them.", "values": {"electron_mass_mₑ": 17, "electron_masses_by_direction_mₑ": {"along [110]": 5.9, "at 16° from [1−10]": "over 50", "at 3° from the normal to the ab plane": "over 50"}, "electron_density_of_states_mass_mₑ": 7.8, "effective_density_of_conduction_states_at_300_K_per_cm3": 5.5e+20, "conduction_bottom_at": "zone-boundary point k = (0, 0.5, 0)", "distance_to_the_next_conduction_band_of_its_spin_eV": 0.51, "distance_to_the_conduction_bottom_of_the_other_spin_eV": 1.07, "hole_mass_mₑ": 27, "hole_masses_by_direction_mₑ": {"at 5° from c": 11, "at 19° from b": "over 50", "at 15° from the normal to the bc plane": "over 50"}, "hole_density_of_states_mass_mₑ": 7.9, "effective_density_of_valence_states_at_300_K_per_cm3": 5.5e+20, "valence_top_at": "zone-boundary point k = (0, 0, 0.5)", "distance_to_the_next_valence_band_of_its_spin_eV": 0.89, "distance_to_the_valence_top_of_the_other_spin_eV": 0.89}, "structure": {"cell": {"a": 7.107, "b": 9.167, "c": 10.127, "alpha": 107.31, "beta": 98.51, "gamma": 109.13}, "sites": [["N", "2i", 0.0307, 0.8213, 0.8331], ["N", "2i", 0.0805, 0.9145, 0.1614], ["H", "2i", 0.0592, 0.18, 0.8574], ["H", "2i", 0.0033, 0.623, 0.9766], ["H", "2i", 0.0692, 0.9747, 0.378], ["H", "2i", 0.108, 0.2777, 0.2027], ["H", "2i", 0.0926, 0.8377, 0.5073], ["H", "2i", 0.1095, 0.6683, 0.2543], ["H", "2i", 0.1693, 0.7177, 0.592], ["H", "2i", 0.167, 0.452, 0.6012], ["H", "2i", 0.2019, 0.4485, 0.4328], ["H", "2i", 0.2103, 0.9948, 0.7638], ["H", "2i", 0.1994, 0.6678, 0.786], ["H", "2i", 0.2536, 0.627, -0.0001], ["H", "2i", 0.2955, 0.2327, 0.5908], ["H", "2i", 0.3188, 0.8538, 0.3715], ["H", "2i", 0.3428, 0.8724, 0.909], ["H", "2i", 0.3702, 0.2401, 0.3007], ["H", "2i", 0.3666, 0.7002, 0.2449], ["H", "2i", 0.3828, 0.9358, 0.1622], ["H", "2i", 0.4357, 0.1219, 0.3925], ["H", "2i", 0.4486, 0.473, 0.8794], ["H", "2i", 0.4797, 0.3969, 0.5666], ["Ni", "1a", 0, 0, 0], ["C", "2i", 0.0513, 0.7678, 0.5769], ["C", "2i", 0.0587, 0.8908, 0.7195], ["C", "2i", 0.1065, 0.0383, 0.3028], ["C", "2i", 0.1637, 0.3701, 0.4966], ["C", "2i", 0.1662, 0.7051, -0.0011], ["C", "2i", 0.1947, 0.7669, 0.8765], ["C", "2i", 0.2343, 0.8385, 0.1496], ["C", "2i", 0.259, 0.7613, 0.2622], ["C", "2i", 0.3227, 0.1759, 0.3731], ["C", "2i", 0.326, 0.2972, 0.5157], ["C", "2i", 0.3781, 0.2936, 0.0298], ["O", "2i", 0.3107, 0.1577, 0.0473], ["O", "2i", 0.3427, 0.3121, 0.9106], ["O", "2i", 0.5057, 0.5723, 0.8513]], "relaxed_in": "r²SCAN+rVV10", "starting_structure": "a measured one from the Crystallography Open Database"}, "ground_state": {"method": "r²SCAN+rVV10", "program": "dft", "energy_above_hull_meV_per_atom": 79, "magnetic_order": "ferromagnetic", "kind_of_order_is_decided_in_this_method": false}, "notes_on_the_results": {"notes": ["Electrons, whose edge lies at the zone-boundary point k = (0, 0.5, 0): 5.88 mₑ along [110], 260 at 16° from [1−10] and 2500 at 3° from the normal to the ab plane, with a harmonic mean of 17.2. Their density-of-states mass, that of one band with both spins which would hold as many carriers as all their valleys do, is 7.84 mₑ. At the edge's own wavevector, the next band of its spin lies 0.59 eV higher. Among the states within 0.1 eV of the edge, that vertical distance falls to about 0.51 eV. The other spin's edge lies about 1.07 eV higher.", "Holes, whose edge lies at the zone-boundary point k = (0, 0, 0.5): 10.7 mₑ at 5° from c, 69 at 19° from b and 220 at 15° from the normal to the bc plane, with a harmonic mean of 26.7. Their density-of-states mass, that of one band with both spins which would hold as many carriers as all their valleys do, is 7.87 mₑ. At the edge's own wavevector, the next band of its spin lies 0.94 eV lower. Among the states within 0.1 eV of the edge, that vertical distance falls to about 0.89 eV. The other spin's edge lies about 0.89 eV lower.", "The gap of these bands, 2.51 eV, is well under HSE06's, 4.71, but HSE06 can overstate the gaps of such compounds, so either may be the nearer.", "The remaining notes are on the crystal's structure and ground state.", "Its volume ends 6% smaller than in the measured structure from which it began. The calculation leaves out thermal and zero-point expansion.", "The magnetic order is undecided, since the lowest states are too close to rank with confidence. The spins lie 7.1 Å or more apart and hardly couple, so they would be paramagnetic at all but the lowest temperatures.", "The gap depends on the order: in r²SCAN+rVV10 and on the same k-points, another state, with opposed spins and no net moment, has a gap that is 0.06 eV wider."], "on_the_method": {"known_error": "We have no test on magnets or on crystals of molecules or on bands as narrow as its electrons' and holes', whose masses depend strongly on the functional, and whose real carriers often hop as small polarons."}}, "run_times": {"this_property": ["r²SCAN+rVV10 single point with band energies, 4 runs (75 atoms, 96 k-points, spin-polarised): from 2.2 min (bands at 62 k-points) to 4.9 min (bands at 290 k-points) on 16 vCPUs, summing to 12 min.", "BoltzTraP2, band interpolation and Boltzmann transport (75 atoms, 2 bands, 312 irreducible k-points): 3 s on 4 vCPUs (Intel Xeon).", "Together these used 3.2 vCPU-hours."]}}